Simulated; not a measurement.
{"material": "monolayer PbI₂ on Td-WTe₂", "family": "contacts to monolayer semiconductors", "design": {"channel": "PbI2", "contact": "Td-WTe2", "face": null}, "system": "monolayer PbI₂ on Td-WTe₂", "channel": "PbI₂", "contact": "Td-WTe₂", "contact_structure": "Td, of 1T′ sheets", "contact_face": "(001)", "method": "One unstrained sheet on a slab of the contact, relaxed in r²SCAN+rVV10 by our DFT code, with 0.1 eV of Gaussian smearing, from a structure that the learned potential PET-MAD had chosen and relaxed. The Fermi level and the electrostatic potential are from r²SCAN+rVV10 single points in our DFT code. The work of separation is from r²SCAN+rVV10 single points on the whole and its two parts, in our DFT code. The free sheet's HSE06 band edges, from our DFT code, with spin–orbit shifts from HSE06 runs with and without the coupling in our DFT code, are placed by the electrostatic potential at the sheet's innermost atoms. The values are the cells' weighted mean. The check against measurements used spin–orbit shifts from r²SCAN+rVV10 in VASP, and wasn't repeated with the shifts that are used here.", "check_against_measurements": {"summary": "Against published spectra of 18 monolayers on clean conductors (such as those of Bruix et al.), hole barriers were 0.20 eV off (root mean square, and 0.64 at worst), and the change from one channel to another 0.13 eV off, while three monolayer transistors' electron barriers (Xing et al. and Liu et al.) were 0.16 to 0.63 eV under the calculated ones. The change from one contact to another is much less sure: in those spectra it was 0.23 eV off, no better than predicting no change (0.20), and in devices, mostly of thicker flakes that were calculated as one sheet, it was 0.34 eV off against 0.42, a gain that rests on one laboratory's series, with only 5 of 14 large calculated changes measured at half their size or more. One more measured contact gave no result, as its relaxation didn't settle. A later comparison, with one spectrum each of MoSSe, WSSe, PtTe₂, phosphorene, arsenene and PbI₂ (such as that of Sakano et al.), was worse: their hole barriers were 0.38 eV off (0.73 for phosphorene), and a change of channel 0.41 eV, against 0.73 for predicting none. Beyond those, only the dichalcogenides of Mo and W, PtSe₂, InSe and GaSe were compared. The other properties, the metallic compounds and most of the other contacts weren't.", "properties": {"electron barrier": {"bar": "missed, with an error of 0.23 eV in a change of contact in spectra, against 0.20 for predicting no change, though it met the bar in devices and, over all the spectra, for a change of channel", "least_change_taken_as_resolved": "0.45 eV"}, "hole barrier": {"bar": "missed, with an error of 0.23 eV in a change of contact in spectra, against 0.20 for predicting no change, though it met the bar in devices and, over all the spectra, for a change of channel", "least_change_taken_as_resolved": "0.45 eV"}}, "failed": {"a barrier's change between two contacts, against spectra": "an error in a change of 0.23 eV, against a bar of 0.40 and 0.20 for predicting no change, though it beat that against devices"}}, "limits": "This is an ideal, clean and static contact to an undoped sheet, unlike a metal that is evaporated straight onto one. The free sheet's edges are moved rigidly, which leaves out the contact's screening of the gap and the mixing of their states. Barriers read from transistors can be far lower. Only pure Fe, Co and Ni have spin, and no charge density wave is looked for, though a contact's free top layer can relax into one. The sheet can shift one thin slab's work function by up to about 0.3 eV.", "definitions": "The electron barrier is the sheet's conduction edge less the Fermi level, and the hole barrier the Fermi level less its valence edge. The spacing is between the two facing planes of atoms. The work of separation parts the two without letting either relax.", "free_sheet": {"structure": "1T", "lattice_A": [4.556, 4.556], "ionisation_energy_eV": 6.732, "electron_affinity_eV": 4.278}, "values": {"electron_barrier_eV": 0.291, "hole_barrier_eV": 2.163, "work_function_of_slab_underside_eV": 4.589, "vacuum_level_change_on_adding_sheet_eV": -0.029, "rigid_work_of_separation_J_per_m2": 0.196, "spacing_between_outer_planes_A": 3.573}, "cells": [{"contact_thickness": "2 layers", "contact_strains": [-0.0055, -0.0399], "area_A2": 125.82, "weight": 1, "values": {"electron_barrier_eV": 0.291, "hole_barrier_eV": 2.163, "work_function_of_slab_underside_eV": 4.589, "vacuum_level_change_on_adding_sheet_eV": -0.029, "rigid_work_of_separation_J_per_m2": 0.196, "spacing_between_outer_planes_A": 3.573}, "largest_force_eV_per_A": 0.027, "structure_from_learned_potential": {"cell_A": [[-2.278, 11.836, 0.0], [-9.111, -7.891, 0.0], [0.0, 0.0, 33.266]], "symbols": ["I", "Pb", "I", "I", "Pb", "I", "I", "Pb", "I", "I", "Pb", "I", "I", "Pb", "I", "I", "Pb", "I", "I", "Pb", "I", "Te", "Te", "Te", "Te", "Te", "Te", "Te", "Te", "Te", "Te", "Te", "Te", "W", "W", "W", "W", "W", "W", "W", "W", "W", "W", "W", "W", "Te", "Te", "Te", "Te", "Te", "Te", "Te", "Te", "Te", "Te", "Te", "Te", "Te", "Te", "Te", "Te", "Te", "Te", "Te", "Te", "Te", "Te", "Te", "Te", "W", "W", "W", "W", "W", "W", "W", "W", "W", "W", "W", "W", "Te", "Te", "Te", "Te", "Te", "Te", "Te", "Te", "Te", "Te", "Te", "Te"], "positions_A": [[-13.766, 2.09, 26.242], [-13.758, 4.736, 24.382], [-11.492, 3.369, 22.537], [-16.012, 6.085, 26.26], [-15.994, 8.67, 24.295], [-13.732, 7.33, 22.401], [-11.432, 6.058, 26.192], [-11.438, 8.663, 24.261], [-9.137, 7.333, 22.367], [-13.7, 9.916, 26.207], [-13.748, 12.595, 24.386], [-11.441, 11.354, 22.458], [-6.876, 6.023, 26.202], [-6.905, 8.65, 24.319], [-4.606, 7.371, 22.41], [-9.193, 9.92, 26.226], [-9.201, 12.613, 24.429], [-6.962, 11.33, 22.512], [-11.498, 13.972, 26.266], [-11.442, 16.559, 24.318], [-9.154, 15.171, 22.466], [-1.094, 5.753, 18.935], [0.031, -0.23, 18.794], [-4.53, 5.031, 18.871], [-3.355, -0.828, 18.906], [-7.935, 4.466, 18.915], [-6.808, -1.54, 18.88], [-7.967, -4.817, 18.247], [-9.054, 1.184, 18.356], [-2.218, 2.478, 18.316], [-3.406, 8.346, 18.272], [-5.673, 1.766, 18.293], [-4.516, -4.095, 18.353], [-8.443, -2.446, 16.871], [-9.449, 3.548, 16.874], [-2.644, 4.868, 16.909], [-1.636, -1.148, 16.83], [-6.17, 4.12, 16.868], [-4.941, -1.721, 16.905], [-1.314, 7.312, 16.701], [-0.337, 1.308, 16.616], [-4.909, 6.573, 16.669], [-3.603, 0.725, 16.675], [-8.158, 5.992, 16.67], [-7.167, 0.005, 16.674], [-0.751, 3.697, 15.225], [-1.823, 9.65, 15.273], [-4.101, 3.08, 15.281], [-5.327, 8.931, 15.22], [-7.566, 2.363, 15.221], [-6.39, -3.498, 15.269], [-8.694, -0.906, 14.638], [-9.822, 5.091, 14.686], [-2.998, 6.424, 14.732], [-1.875, 0.396, 14.598], [-6.411, 5.649, 14.624], [-5.282, -0.17, 14.717], [-8.191, -3.469, 11.242], [-9.33, 2.449, 11.242], [-2.496, 3.764, 11.242], [-3.635, 9.682, 11.242], [-5.913, 3.107, 11.242], [-4.774, -2.811, 11.242], [-1.351, 7.019, 10.646], [-0.212, 1.101, 10.646], [-4.768, 6.361, 10.646], [-3.629, 0.443, 10.646], [-8.184, 5.704, 10.646], [-7.045, -0.215, 10.646], [-0.9, 4.675, 9.227], [-2.039, 10.593, 9.227], [-4.316, 4.017, 9.227], [-3.178, -1.901, 9.227], [-7.733, 3.36, 9.227], [-6.594, -2.558, 9.227], [-7.898, -4.99, 9.011], [-9.037, 0.928, 9.011], [-2.203, 2.244, 9.011], [-3.342, 8.162, 9.011], [-5.62, 1.586, 9.011], [-6.759, 7.504, 9.011], [-8.586, -1.415, 7.593], [-9.725, 4.503, 7.593], [-2.891, 5.818, 7.593], [-1.752, -0.1, 7.593], [-6.308, 5.161, 7.593], [-5.169, -0.757, 7.593], [-0.606, 3.15, 7.0], [-1.745, 9.068, 7.0], [-4.023, 2.492, 7.0], [-5.162, 8.41, 7.0], [-7.44, 1.834, 7.0], [-6.301, -4.084, 7.0]]}, "structure_after_dft": {"cell_A": [[-2.278, 11.836, 0.0], [-9.111, -7.891, 0.0], [0.0, 0.0, 33.266]], "symbols": ["I", "Pb", "I", "I", "Pb", "I", "I", "Pb", "I", "I", "Pb", "I", "I", "Pb", "I", "I", "Pb", "I", "I", "Pb", "I", "Te", "Te", "Te", "Te", "Te", "Te", "Te", "Te", "Te", "Te", "Te", "Te", "W", "W", "W", "W", "W", "W", "W", "W", "W", "W", "W", "W", "Te", "Te", "Te", "Te", "Te", "Te", "Te", "Te", "Te", "Te", "Te", "Te", "Te", "Te", "Te", "Te", "Te", "Te", "Te", "Te", "Te", "Te", "Te", "Te", "W", "W", "W", "W", "W", "W", "W", "W", "W", "W", "W", "W", "Te", "Te", "Te", "Te", "Te", "Te", "Te", "Te", "Te", "Te", "Te", "Te"], "positions_A": [[-13.799, 2.087, 26.1], [-13.768, 4.731, 24.24], [-11.498, 3.337, 22.426], [-16.014, 6.091, 26.111], [-15.985, 8.655, 24.128], [-13.737, 7.302, 22.228], [-11.43, 6.058, 26.034], [-11.445, 8.646, 24.087], [-9.145, 7.314, 22.211], [-13.698, 9.875, 26.062], [-13.76, 12.576, 24.283], [-11.462, 11.374, 22.333], [-6.868, 6.011, 26.044], [-6.918, 8.637, 24.16], [-4.6, 7.387, 22.278], [-9.213, 9.9, 26.067], [-9.215, 12.609, 24.298], [-6.979, 11.329, 22.384], [-11.502, 13.977, 26.139], [-11.434, 16.551, 24.177], [-9.156, 15.157, 22.316], [-1.134, 5.861, 18.75], [0.012, -0.034, 18.701], [-4.545, 5.198, 18.755], [-3.385, -0.712, 18.731], [-7.976, 4.563, 18.736], [-6.823, -1.369, 18.758], [-7.981, -4.619, 18.136], [-9.109, 1.314, 18.154], [-2.268, 2.612, 18.128], [-3.41, 8.547, 18.154], [-5.686, 1.96, 18.162], [-4.557, -3.959, 18.164], [-8.424, -2.259, 16.757], [-9.552, 3.657, 16.728], [-2.73, 4.97, 16.753], [-1.587, -0.949, 16.726], [-6.145, 4.312, 16.758], [-5.007, -1.607, 16.758], [-1.425, 7.411, 16.539], [-0.283, 1.492, 16.496], [-4.844, 6.752, 16.546], [-3.705, 0.83, 16.524], [-8.262, 6.097, 16.525], [-7.115, 0.178, 16.543], [-0.74, 3.857, 15.133], [-1.874, 9.756, 15.131], [-4.16, 3.188, 15.145], [-5.302, 9.096, 15.144], [-7.56, 2.524, 15.141], [-6.436, -3.385, 15.146], [-8.718, -0.714, 14.544], [-9.847, 5.2, 14.511], [-3.028, 6.518, 14.544], [-1.895, 0.597, 14.512], [-6.434, 5.855, 14.541], [-5.308, -0.072, 14.536], [-8.191, -3.469, 11.452], [-9.33, 2.449, 11.452], [-2.496, 3.764, 11.452], [-3.635, 9.682, 11.452], [-5.913, 3.107, 11.452], [-4.774, -2.811, 11.452], [-1.351, 7.019, 10.836], [-0.212, 1.101, 10.836], [-4.768, 6.361, 10.836], [-3.629, 0.443, 10.836], [-8.184, 5.704, 10.836], [-7.045, -0.215, 10.836], [-0.9, 4.675, 9.454], [-2.039, 10.593, 9.454], [-4.316, 4.017, 9.454], [-3.178, -1.901, 9.454], [-7.733, 3.36, 9.454], [-6.594, -2.558, 9.454], [-7.898, -4.99, 9.23], [-9.037, 0.928, 9.23], [-2.203, 2.244, 9.23], [-3.342, 8.162, 9.23], [-5.62, 1.586, 9.23], [-6.759, 7.504, 9.23], [-8.586, -1.415, 7.837], [-9.725, 4.503, 7.837], [-2.891, 5.818, 7.837], [-1.752, -0.1, 7.837], [-6.308, 5.161, 7.837], [-5.169, -0.757, 7.837], [-0.606, 3.15, 7.237], [-1.745, 9.068, 7.237], [-4.023, 2.492, 7.237], [-5.162, 8.41, 7.237], [-7.44, 1.834, 7.237], [-6.301, -4.084, 7.237]]}}], "run_times": ["starting structure from the learned potential PET-MAD (93 atoms): 72 s on 16 vCPUs (AMD EPYC).", "r²SCAN+rVV10 relaxation in our DFT code (93 atoms): 3,441 s on 16 vCPUs (AMD EPYC).", "r²SCAN+rVV10 single point in our DFT code (93 atoms): 184 s on 60 vCPUs (Intel Xeon).", "r²SCAN+rVV10 single points on the whole and its two parts in our DFT code (93 atoms): 296 s on 16 vCPUs (AMD EPYC).", "HSE06 run on the free sheet of PbI₂ for its spin–orbit shifts, without the coupling, started from r²SCAN, in our DFT code (3 atoms): 760 s on 16 vCPUs (Intel Xeon).", "HSE06 run on the free sheet of PbI₂ for its spin–orbit shifts, with the coupling, started from r²SCAN, in our DFT code (3 atoms): 3,174 s on 16 vCPUs (Intel Xeon)."]}